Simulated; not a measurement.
{"formula": "SrAlNbO5", "space_group": "C2/c", "property": "surface energy and band edges", "of": {"face": "(0 0 1)", "termination": "half a plane of SrAlO, with O at 0.97 Å beneath it as cut"}, "method": {"name": "r²SCAN on a slab, with HSE06 for the band edges that are marked so", "program": "dft", "known_error": "In our tests on ten faces, ionisation energies were on average 0.4 eV off in HSE06 and 0.8 in r²SCAN, and up to 1.1 and 1.7 too low (MgO), and seven faces' affinities 0.3 and 0.4 eV off on average, and up to 0.9 and 1.2; the surface energy is untested."}, "notes": ["The band edges are the crystal's own, and leave out the face's states in the gap.", "The cut leaves half of one plane on each side, and a face that ends in a whole plane can have very different values.", "The cut breaks 9.6 Sr–O (2.53 to 2.72 Å), 6.4 Al–O (1.77 Å) and 3.2 Nb–O (1.95 Å) bonds per nm², besides 3.2 Sr–O (3.49 Å) contacts, for the two new faces together.", "The slab is bare and stoichiometric. A learned potential (PET-OMat) chose its cut and starting positions, from which r²SCAN relaxed it, with its middle held. A reconstruction may have been missed.", "The remaining notes are on the crystal's structure and ground state.", "In a wide-gap oxide of Ti, V, Nb, Ta, Mo or W, the gap in r²SCAN is typically 0 to 15% below the measured edge of absorption, by our tests."], "caution": "Some of these results are doubtful; see the notes after them.", "structure": {"cell": {"a": 6.871, "b": 9.131, "c": 7.438, "beta": 114.37}, "sites": [["Sr", "4e", 0, 0.3313, 0.25], ["Al", "4e", 0, 0.6863, 0.25], ["Nb", "4a", 0, 0, 0], ["O", "4e", 0, 0.0639, 0.25], ["O", "8f", 0.0941, 0.2031, 0.6068], ["O", "8f", 0.1978, 0.4355, 0.9063]], "relaxed_in": "r²SCAN", "starting_structure": "a calculated one from the Alexandria database", "slab": {"atoms": 96, "thickness_A": 20.3, "surface_cell": {"a": 6.87, "b": 9.13, "gamma": 90.0}}}, "values": {"surface_energy_J_per_m2": 1.28, "ionisation_energy_eV": 6.45, "electron_affinity_eV": 2.75, "ionisation_energy_hse06_eV": 7.21, "electron_affinity_hse06_eV": 2.48, "gap_at_face_eV": 3.38, "filled_surface_states_above_valence_top_eV": 0.32, "tensile_surface_stress_averaged_over_directions_N_per_m": 2.6, "outer_atoms_move_out_from_slab_middle_A": {"Sr": -0.5, "O": -0.23, "Al": -0.97}}, "ground_state": {"method": "r²SCAN", "program": "dft", "energy_above_hull_meV_per_atom": 21, "magnetic_order": "none"}, "notes_on_the_results": {"notes": ["Relaxing forms new Al–O bonds of 1.76 Å in place of severed ones.", "It moves Al atoms by up to 2.0 Å, so the values are of a face that has rearranged, and may no longer end as it was cut."]}, "run_times": {"this_property": ["The learned potential PET-OMat, first guess at the structure, which DFT may not use (16 atoms): 10 s on 4 vCPUs (AMD EPYC).", "The learned potential PET-OMat, screening and relaxations of candidate slabs, 3 runs (at most 128 atoms): from 2.2 min (1 face) to 23 min (14 faces) on 16 vCPUs (AMD EPYC), summing to 28 min.", "r²SCAN relaxation in a fixed cell, 6 runs (cell with vacuum): from 27 s (32 atoms, 9 k-points, 6 steps) to 2.2 min (144 atoms, 4 k-points, 8 steps) on 16 vCPUs (Intel Xeon), summing to 7.8 min.", "r²SCAN single point, 9 runs (cell with vacuum): from 24 s (96 atoms, 2 k-points) to 93 s (144 atoms, 6 k-points) on 16 vCPUs (Intel Xeon), summing to 6.8 min.", "r²SCAN single point, 4 runs: from 19 s (16 atoms, 60 k-points) to 59 s (16 atoms, 84 k-points) on 4 vCPUs (Intel Xeon), summing to 2.4 min.", "r²SCAN single point with band energies, 3 runs (cell with vacuum): from 98 s (48 atoms, 12 k-points, bands at 29 k-points) to 3.4 min (144 atoms, 6 k-points, bands at 12 k-points) on 16 vCPUs (Intel Xeon), summing to 7.2 min.", "r²SCAN single point with band energies, 2 runs (16 atoms, bands at 1 k-point): 17 s (24 k-points) and 19 s (45 k-points) on 4 vCPUs (Intel Xeon).", "HSE06 single point with band energies (16 atoms, 24 k-points, bands at 2 k-points): 11 s on 16 vCPUs (Intel Xeon).", "HSE06 single point, 3 runs (cell with vacuum): from 67 s (32 atoms, 6 k-points) to 2.6 min (96 atoms, 2 k-points) on 16 vCPUs (Intel Xeon), summing to 5.8 min.", "Together these used 15 vCPU-hours.", "These runs were for 3 cuts of its faces together."]}}